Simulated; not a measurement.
{"formula": "Ba2ZnO3", "space_group": "C2/c", "property": "elastic stiffness", "method": {"name": "r²SCAN, from the stresses under small strains with the atoms relaxed, at 0 K", "program": "dft", "known_error": "In our tests of r²SCAN on semiconductors and insulators without moments, the bulk modulus was typically 6% from the measured one (167 crystals), and the shear modulus 4%, mostly too high (57)."}, "notes": ["The remaining notes are on the crystal's structure and ground state.", "A crystal with this formula and space group has been made, but this one began from another, predicted structure, and needn't have the same arrangement of atoms.", "The gap in r²SCAN is typically 20 to 30% too narrow, by our tests."], "caution": "Some of these results are doubtful; see the notes after them.", "values": {"bulk_modulus_GPa": null, "shear_modulus_GPa": null, "young_modulus_GPa": null, "poisson_ratio": null, "elastically_stable": null, "elastic_constants_GPa": null, "density_g_per_cm3": 5.84}, "structure": {"cell": {"a": 10.648, "b": 6.598, "c": 6.818, "beta": 112.9}, "sites": [["Ba", "8f", 0.1628, 0.1643, 0.1909], ["Zn", "4e", 0, 0.6003, 0.25], ["O", "4e", 0, 0.8922, 0.25], ["O", "8f", 0.1588, 0.4783, 0.447]], "relaxed_in": "r²SCAN", "starting_structure": "a calculated one from the Alexandria database"}, "ground_state": {"method": "r²SCAN", "program": "dft", "energy_above_hull_meV_per_atom": 48, "magnetic_order": "none"}, "notes_on_the_results": {"notes": ["A strain of about 1% moves atoms by up to 0.64 Å, and that cell ends about 10 meV per atom below the relaxed crystal. So the crystal is unstable, or only a small barrier keeps it from a lower structure, and there are no reliable elastic constants. Atoms of the site Zn move furthest, one of them roughly along [10−1], under the strain ε₅ = +1.5%, ε₆ = −1.5% (x along a and y in the plane of a and b).", "A linear fit to the stresses all the same gives, in GPa, C₁₁ = 74.1, C₁₂ = 47.1, C₁₃ = 37.5, C₂₂ = 113, C₂₃ = 52.1, C₃₃ = 147, C₄₄ = −134, C₅₅ = 7.4, C₆₆ = −32.8, C₁₅ = 68.2, C₂₅ = 55.4, C₃₅ = 47.7, C₄₆ = −96.6 (atoms relaxed under strains of about 1%, x along a and y in the plane of a and b). By those the crystal would be mechanically unstable. These numbers may be far off, and don't count as results.", "That fit includes the lower structure's stress, so its numbers aren't this crystal's.", "The remaining notes are on the crystal's structure and ground state.", "The crystal lies 48 meV per atom above another structure of this formula, a measured one (COD 2002534) in space group C2/c too but with its atoms arranged differently."]}, "run_times": {"this_property": ["r²SCAN relaxation in a fixed cell for the elastic constants, 8 runs (12 atoms, 96 k-points): from 12 s (4 steps) to 34 s (9 steps) on 16 vCPUs (AMD EPYC), summing to 2.6 min."]}}